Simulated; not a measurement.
{"formula": "Ba4AuIn", "space_group": "C2/c", "property": "magnetic moments under pressure", "method": {"name": "r²SCAN, from cells of slightly less and more volume with the shape and atoms relaxed, at 0 K", "program": "dft", "known_error": "In our tests of r²SCAN on three strongly magnetic metals, the net moment's fall with pressure was within 12% of the measured one in two of them, but three times too small in YFe₂, and in 29 crystals whose d ln m/d ln V was 1 or more, another meta-GGA found no magnetic order in half, and typically differed by a factor of two in the rest."}, "notes": ["The values leave out spin–orbit coupling.", "The remaining notes are on the crystal's structure and ground state.", "r²SCAN can give a metal moments that are too large, or that the real one lacks, and can choose the wrong order."], "caution": "Some of these results are doubtful; see the notes after them.", "structure": {"cell": {"a": 10.747, "b": 15.801, "c": 7.766, "beta": 124.08}, "sites": [["Ba", "8f", 0.1197, 0.1794, 0.0889], ["Ba", "8f", 0.2078, 0.4415, 0.2873], ["Au", "4e", 0, -0.0007, 0.25], ["In", "4e", 0, 0.6333, 0.25]], "relaxed_in": "r²SCAN", "starting_structure": "a calculated one from the Alexandria database"}, "values": {"log_moment_slope_with_log_volume": -2.46, "hydrostatic_bulk_modulus_GPa": 13.2}, "ground_state": {"method": "r²SCAN", "program": "dft", "energy_above_hull_meV_per_atom": 55, "magnetic_order": "ferromagnetic", "kind_of_order_is_decided_in_this_method": false}, "notes_on_the_results": {"notes": ["With 2% less and more volume (steps of 0.02 in ln V), and the shape and atoms relaxed, in the same magnetic order, the pressure changes by +0.27 and −0.26 GPa, which is a bulk modulus of 13.2 GPa. Each 1% of volume changes a by 0.36%, b by 0.42% and c by 0.55%, and the angles too.", "The integral of the spin density's size, which is 0.26 μB per atom, changes by +3.78% when squeezed and by −6.08% when stretched, so d ln m/d ln V is −2.46. The net moment changes by +0.037 and −0.068 μB per formula unit.", "Its elastic constants didn't settle whether the structure is mechanically stable, and these results are for it with its symmetry kept.", "The remaining notes are on the crystal's structure and ground state.", "The magnetic order is undecided, since a rougher run with opposed spins, which are slight within the atomic spheres, ended near or below parallel spins and wasn't followed up."]}, "run_times": {"this_property": ["r²SCAN relaxation in a fixed cell, 7 runs (12 atoms, 160 k-points, spin-polarised): from 93 s (2 steps) to 3.2 min (3 steps) on 16 vCPUs (Intel Xeon), summing to 17 min."]}}